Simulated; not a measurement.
{"formula": "Ca2MgNi4As3", "space_group": "P-4m2", "property": "Bader charges", "method": {"name": "r²SCAN, with Bader's analysis of the density", "program": "our DFT code", "known_error": "In our tests on over 100 crystals, our DFT code's and VASP's mean charges of an element differed by 0.01 e in the median, and by about 0.3 e at most, in perchlorates, where our DFT code's match a calculation with all the electrons."}, "notes": ["Sites are numbered by element in the order of the structure's list, and are given only where an element's atoms differ by 0.05 e or more.", "A Bader charge is not an oxidation state: in a salt it's usually smaller, and in an alloy it also counts how the atoms share the space.", "Our own script averages the atoms' charges, and gives any maximum of the density on a bond between two like atoms of a non-metal or metalloid to those atoms.", "Electrons between the atoms, as in an electride, count as an atom's unless the density has a maximum there."], "values": {"mean_charges_e": {"Ca": 1.39, "Mg": 1.51, "Ni": -0.41, "As": -0.88}, "charges_of_unlike_sites_e": {"Ni1": -0.04, "Ni2": -0.04, "Ni3": -0.78, "As1": -1.13, "As2": -0.76}, "mean_basin_volumes_Å3": {"Ca": 13.0, "Mg": 6.1, "Ni": 16.2, "As": 21.9}}, "structure": {"cell": {"a": 4.024, "c": 10.045}, "sites": [["Ca", "2g", 0, 0.5, 0.2615], ["Mg", "1a", 0, 0, 0], ["Ni", "1c", 0.5, 0.5, 0.5], ["Ni", "1d", 0, 0, 0.5], ["Ni", "2g", 0, 0.5, 0.8572], ["As", "1b", 0.5, 0.5, 0], ["As", "2g", 0, 0.5, 0.6286]], "relaxed_in": "r²SCAN", "starting_structure": "a calculated one from the Alexandria database"}, "ground_state": {"method": "r²SCAN", "program": "our DFT code", "energy_above_hull_meV_per_atom": 94, "magnetic_order": "none"}, "run_times": {"this_property": ["Our DFT code, r²SCAN single point with Bader charges (10 atoms, 576 k-points): 56 s on 4 vCPUs (AMD EPYC)."]}}